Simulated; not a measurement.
{"series": "Trapped holes in amorphous Ga–Zn oxide (Ga:Zn = 5:1)", "what_changes": "the site", "about": "These values are gathered from the members' own records, and the series may have further members that aren't given here. A pair of members is compared in the methods that have both. The methods disagree on it if two put it in opposite orders, each by more than any stated margin, and it's otherwise too close to tell if one is within that margin. Signs are counted likewise. A percentage is null where the mean size is within the margin. Agreement between methods doesn't show that they're right.", "quantities": [{"quantity": "the level (+2/0) from the conduction edge, in eV", "methods_and_checks": ["Plane-wave PAW DFT in our DFT code, in periodic amorphous cells of about 72 metal atoms that a learned potential quenched and r²SCAN relaxed. r²SCAN found the structures, and the hybrids are single points there. DD-PBE0 has 1/ε∞ of exact exchange, and HISS is a double range-separated hybrid. Each site is an O that was chosen for having the largest share of its cell's highest filled level in r²SCAN. \"HSE06, relaxed\" is no single point, but has each structure converged again in HSE06. At each charge DFT relaxed starting structures about the site. Where a first round of those gave a form of the wanted sort, with an even number of electrons, a learned potential proposed more. The lowest form of that sort was taken, which needn't be the lowest in the cell. Where hops were searched, it then settled, step by step, into any lower minimum that it reaches with its charge kept, either over less than 0.2 eV or, if that minimum is no hop away, by a way no higher than its lowest hop. The film wasn't annealed about it. No atom comes or goes, and charge 0 is the perfect film. At +2 two O are bonded, as a peroxide. The first starts lay within about 3.5 Å of the chosen O, and were followed wherever they relaxed to. At +1 one hole is trapped, within 4.2 Å of the chosen O, and may lie on other atoms. A single hole counts as trapped if two atoms have at least 0.45 of its spin in r²SCAN, by Hirshfeld's moments. r²SCAN tends to spread a hole, and to distort the film too little about it. It may find none where a hybrid would, and the hybrids' single points may bind one too weakly. That, or a missed form, would make the correlation energy U too low. So a hole was also relaxed in HSE06 directly, with the metals pushed back from one O near the defect, and the spin set there. It began from r²SCAN's lowest minimum, or from the form with no hole, and r²SCAN's starts may include its result. In \"HSE06, relaxed\", levels and comparisons between sites take the lower of the two forms, unless that hole went over 4.2 Å away. Where it's over 0.1 eV the lower, those comparisons leave out the other methods' values that involve this charge, as a film's means always do. They leave out those values in every method where HSE06's hole didn't stay at the defect, and r²SCAN's lies over 0.2 eV above one that spread or went elsewhere. A formation energy has the Fermi level at the same method's conduction edge and has Kumagai and Oba's correction for a charge's images. A level (q/q′) is the Fermi level at which those charges' lowest forms tie. Unless they say otherwise, levels are counted from the same method's conduction edge in the perfect cell, with its atoms at rest, so a positive one is in the band. The valence edge is that cell's highest filled level, and a level under it means that the holes would rather be in the band. Two charges' forms may lie at different places, and what is calculated from both then includes the energy of that move. A site that has no such form, as one that traps nothing, has no value. At 30 sites of ten such defects in three compositions, r²SCAN's search was repeated with up to twice the starts and other random shakes. Of their 55 forms, 51 kept their energy within 0.05 eV. The other four differed by 0.3 to 0.5 eV (20 to 35% of r²SCAN's mean gap), two each way, so a search can miss a lower form. In cells four times as large, relaxed again in r²SCAN at the lower cutoff and with no new search, 55 formation energies moved by 0.13 eV, and 39 levels by 0.12 (root mean squares; both about 9% of that gap). Those of charged added O, of two holes and of two trapped electrons moved by up to 0.5. One lone hole spread further there. At the same structures, 16 r²SCAN levels differed in VASP by 0.04 eV, and 47 formation energies by 0.08 (root mean squares; 3 and 6% of that gap). From each method's conduction edge, 27 two-electron levels of added O, and of N, F or Cl in an O's place, lay on average 0.60 eV higher in r²SCAN than in the RPA with G₀W₀'s edge, and 0.42 higher in HSE06 (20 and 14% of G₀W₀'s gap). DD-PBE0's and HISS's differed from the RPA's by 2 and 4% of it (root mean squares). No energy or level of this defect in an amorphous film was compared with a measurement, so those and their trends with composition are unchecked. We found no sound measured energy of a peroxide of In, Ga or Zn. In crystals, the enthalpies of making Li₂O₂, SrO₂ and BaO₂ from their metals' oxides and O₂ were compared with measured ones, at 298 K and with r²SCAN's harmonic modes. HSE06's were too high by 0.29 eV for each added O (a root mean square; 49% of their size), which misses our bar of 0.2 eV, DD-PBE0's by 49%, HISS's by 41% and r²SCAN's by 27%. HSE06's changes between metals were off by 17% of the measured changes, within our bar of 50%. In crystalline β-Ga₂O₃ a spin resonance is put down to a hole that traps itself on one O, though that is disputed. r²SCAN's search found none there, which is a miss. HSE06's direct relaxation was added after that, and so doesn't count, but traps one, with its level 0.14 eV (3% of the gap) over the valence edge. HSE06's gap of amorphous InGaZnO₄ is 21% under measured ones, and DD-PBE0's and HISS's are 8 to 9% over."], "members": [{"member": "cell 1, site 157", "r²SCAN": -2.21, "HSE06": -2.43, "DD-PBE0": -2.99, "HISS": -2.87, "HSE06, relaxed": -2.43}, {"member": "cell 2, site 145", "r²SCAN": -2.31, "HSE06": -2.6, "DD-PBE0": -3.16, "HISS": -3.06, "HSE06, relaxed": -2.61}, {"member": "cell 3, site 171", "r²SCAN": -2.26, "HSE06": -2.5, "DD-PBE0": -3.07, "HISS": -2.99, "HSE06, relaxed": -2.52}, {"member": "cell 4, site 134", "r²SCAN": -2.19, "HSE06": -2.45, "DD-PBE0": -3.04, "HISS": -3.0, "HSE06, relaxed": -2.47}, {"member": "cell 5, site 73", "note": "Its defect led to a lower form of the cell.", "r²SCAN": -2.39, "HSE06": -2.62, "DD-PBE0": -3.17, "HISS": -3.05, "HSE06, relaxed": -2.65}, {"member": "cell 6, site 168", "r²SCAN": -2.48, "HSE06": -2.75, "DD-PBE0": -3.32, "HISS": -3.28, "HSE06, relaxed": -2.76}, {"member": "cell 7, site 92", "r²SCAN": -2.24, "HSE06": -2.45, "DD-PBE0": -2.99, "HISS": -2.84, "HSE06, relaxed": -2.47}, {"member": "cell 8, site 171", "r²SCAN": -2.38, "HSE06": -2.65, "DD-PBE0": -3.24, "HISS": -3.15, "HSE06, relaxed": -2.66}], "agreement": {"margin": 0.05, "all methods": {"on_each_member's_sign": {"agree": 8, "disagree": 0}, "on_each_pair's_order": {"agree": 17, "disagree": 0, "too_close_to_tell": 11}}, "HSE06 against r²SCAN": {"on_each_member's_sign": {"agree": 8, "disagree": 0}, "on_each_pair's_order": {"agree": 18, "disagree": 0, "too_close_to_tell": 10}, "mean_difference": -0.249, "mean_absolute_difference_as_percent_of_the_mean_size": 10.8, "mean_absolute_difference_in_changes_between_members_as_percent_of_their_mean_size": 27.9}, "DD-PBE0 against r²SCAN": {"on_each_member's_sign": {"agree": 8, "disagree": 0}, "on_each_pair's_order": {"agree": 19, "disagree": 0, "too_close_to_tell": 9}, "mean_difference": -0.815, "mean_absolute_difference_as_percent_of_the_mean_size": 35.3, "mean_absolute_difference_in_changes_between_members_as_percent_of_their_mean_size": 40.0}, "HISS against r²SCAN": {"on_each_member's_sign": {"agree": 8, "disagree": 0}, "on_each_pair's_order": {"agree": 18, "disagree": 0, "too_close_to_tell": 10}, "mean_difference": -0.722, "mean_absolute_difference_as_percent_of_the_mean_size": 31.3, "mean_absolute_difference_in_changes_between_members_as_percent_of_their_mean_size": 74.1}, "HSE06, relaxed against r²SCAN": {"on_each_member's_sign": {"agree": 8, "disagree": 0}, "on_each_pair's_order": {"agree": 18, "disagree": 0, "too_close_to_tell": 10}, "mean_difference": -0.264, "mean_absolute_difference_as_percent_of_the_mean_size": 11.4, "mean_absolute_difference_in_changes_between_members_as_percent_of_their_mean_size": 26.2}}}, {"quantity": "the level (+2/+1) from the conduction edge, in eV", "methods_and_checks": ["Plane-wave PAW DFT in our DFT code, in periodic amorphous cells of about 72 metal atoms that a learned potential quenched and r²SCAN relaxed. r²SCAN found the structures, and the hybrids are single points there. DD-PBE0 has 1/ε∞ of exact exchange, and HISS is a double range-separated hybrid. Each site is an O that was chosen for having the largest share of its cell's highest filled level in r²SCAN. \"HSE06, relaxed\" is no single point, but has each structure converged again in HSE06. At each charge DFT relaxed starting structures about the site. Where a first round of those gave a form of the wanted sort, with an even number of electrons, a learned potential proposed more. The lowest form of that sort was taken, which needn't be the lowest in the cell. Where hops were searched, it then settled, step by step, into any lower minimum that it reaches with its charge kept, either over less than 0.2 eV or, if that minimum is no hop away, by a way no higher than its lowest hop. The film wasn't annealed about it. No atom comes or goes, and charge 0 is the perfect film. At +2 two O are bonded, as a peroxide. The first starts lay within about 3.5 Å of the chosen O, and were followed wherever they relaxed to. At +1 one hole is trapped, within 4.2 Å of the chosen O, and may lie on other atoms. A single hole counts as trapped if two atoms have at least 0.45 of its spin in r²SCAN, by Hirshfeld's moments. r²SCAN tends to spread a hole, and to distort the film too little about it. It may find none where a hybrid would, and the hybrids' single points may bind one too weakly. That, or a missed form, would make the correlation energy U too low. So a hole was also relaxed in HSE06 directly, with the metals pushed back from one O near the defect, and the spin set there. It began from r²SCAN's lowest minimum, or from the form with no hole, and r²SCAN's starts may include its result. In \"HSE06, relaxed\", levels and comparisons between sites take the lower of the two forms, unless that hole went over 4.2 Å away. Where it's over 0.1 eV the lower, those comparisons leave out the other methods' values that involve this charge, as a film's means always do. They leave out those values in every method where HSE06's hole didn't stay at the defect, and r²SCAN's lies over 0.2 eV above one that spread or went elsewhere. A formation energy has the Fermi level at the same method's conduction edge and has Kumagai and Oba's correction for a charge's images. A level (q/q′) is the Fermi level at which those charges' lowest forms tie. Unless they say otherwise, levels are counted from the same method's conduction edge in the perfect cell, with its atoms at rest, so a positive one is in the band. The valence edge is that cell's highest filled level, and a level under it means that the holes would rather be in the band. Two charges' forms may lie at different places, and what is calculated from both then includes the energy of that move. A site that has no such form, as one that traps nothing, has no value. At 30 sites of ten such defects in three compositions, r²SCAN's search was repeated with up to twice the starts and other random shakes. Of their 55 forms, 51 kept their energy within 0.05 eV. The other four differed by 0.3 to 0.5 eV (20 to 35% of r²SCAN's mean gap), two each way, so a search can miss a lower form. In cells four times as large, relaxed again in r²SCAN at the lower cutoff and with no new search, 55 formation energies moved by 0.13 eV, and 39 levels by 0.12 (root mean squares; both about 9% of that gap). Those of charged added O, of two holes and of two trapped electrons moved by up to 0.5. One lone hole spread further there. At the same structures, 16 r²SCAN levels differed in VASP by 0.04 eV, and 47 formation energies by 0.08 (root mean squares; 3 and 6% of that gap). From each method's conduction edge, 27 two-electron levels of added O, and of N, F or Cl in an O's place, lay on average 0.60 eV higher in r²SCAN than in the RPA with G₀W₀'s edge, and 0.42 higher in HSE06 (20 and 14% of G₀W₀'s gap). DD-PBE0's and HISS's differed from the RPA's by 2 and 4% of it (root mean squares). No energy or level of this defect in an amorphous film was compared with a measurement, so those and their trends with composition are unchecked. We found no sound measured energy of a peroxide of In, Ga or Zn. In crystals, the enthalpies of making Li₂O₂, SrO₂ and BaO₂ from their metals' oxides and O₂ were compared with measured ones, at 298 K and with r²SCAN's harmonic modes. HSE06's were too high by 0.29 eV for each added O (a root mean square; 49% of their size), which misses our bar of 0.2 eV, DD-PBE0's by 49%, HISS's by 41% and r²SCAN's by 27%. HSE06's changes between metals were off by 17% of the measured changes, within our bar of 50%. In crystalline β-Ga₂O₃ a spin resonance is put down to a hole that traps itself on one O, though that is disputed. r²SCAN's search found none there, which is a miss. HSE06's direct relaxation was added after that, and so doesn't count, but traps one, with its level 0.14 eV (3% of the gap) over the valence edge. HSE06's gap of amorphous InGaZnO₄ is 21% under measured ones, and DD-PBE0's and HISS's are 8 to 9% over."], "members": [{"member": "cell 1, site 157", "r²SCAN": -2.36, "HSE06": -2.29, "DD-PBE0": -2.81, "HISS": -2.66, "HSE06, relaxed": -2.31}, {"member": "cell 2, site 145", "r²SCAN": -2.28, "HSE06": -2.21, "DD-PBE0": -2.7, "HISS": -2.51, "HSE06, relaxed": -2.39}, {"member": "cell 3, site 171", "r²SCAN": -2.23, "HSE06": -2.17, "DD-PBE0": -2.68, "HISS": -2.49, "HSE06, relaxed": -2.21}, {"member": "cell 4, site 134", "r²SCAN": -2.17, "HSE06": -2.27, "DD-PBE0": -2.87, "HISS": -2.86, "HSE06, relaxed": -2.3}, {"member": "cell 5, site 73", "note": "Its defect led to a lower form of the cell. Its charges' forms lie 3.1 Å apart.", "HSE06, relaxed": -1.97}, {"member": "cell 6, site 168", "r²SCAN": -2.73, "HSE06": -2.87, "DD-PBE0": -3.48, "HISS": -3.48, "HSE06, relaxed": -2.89}, {"member": "cell 7, site 92", "note": "Its charges' forms lie 3.8 Å apart.", "r²SCAN": -2.14, "HSE06": -2.09, "DD-PBE0": -2.57, "HISS": -2.29, "HSE06, relaxed": -2.1}, {"member": "cell 8, site 171", "note": "Its charges' forms lie 3.5 Å apart.", "r²SCAN": -2.07, "HSE06": -1.84, "DD-PBE0": -2.28, "HISS": -2.01, "HSE06, relaxed": -2.06}], "agreement": {"margin": 0.05, "all methods": {"on_each_member's_sign": {"agree": 7, "disagree": 0}, "on_each_pair's_order": {"agree": 14, "disagree": 4, "too_close_to_tell": 3}}, "r²SCAN against HSE06, relaxed": {"on_each_member's_sign": {"agree": 7, "disagree": 0}, "on_each_pair's_order": {"agree": 15, "disagree": 2, "too_close_to_tell": 4}, "mean_difference": 0.04, "mean_absolute_difference_as_percent_of_the_mean_size": 3.2, "mean_absolute_difference_in_changes_between_members_as_percent_of_their_mean_size": 34.7}, "HSE06 against HSE06, relaxed": {"on_each_member's_sign": {"agree": 7, "disagree": 0}, "on_each_pair's_order": {"agree": 16, "disagree": 2, "too_close_to_tell": 3}, "mean_difference": 0.0743, "mean_absolute_difference_as_percent_of_the_mean_size": 3.2, "mean_absolute_difference_in_changes_between_members_as_percent_of_their_mean_size": 30.6}, "DD-PBE0 against HSE06, relaxed": {"on_each_member's_sign": {"agree": 7, "disagree": 0}, "on_each_pair's_order": {"agree": 16, "disagree": 2, "too_close_to_tell": 3}, "mean_difference": -0.447, "mean_absolute_difference_as_percent_of_the_mean_size": 19.2, "mean_absolute_difference_in_changes_between_members_as_percent_of_their_mean_size": 52.4}, "HISS against HSE06, relaxed": {"on_each_member's_sign": {"agree": 7, "disagree": 0}, "on_each_pair's_order": {"agree": 16, "disagree": 2, "too_close_to_tell": 3}, "mean_difference": -0.291, "mean_absolute_difference_as_percent_of_the_mean_size": 13.2, "mean_absolute_difference_in_changes_between_members_as_percent_of_their_mean_size": 93.4}}}, {"quantity": "the level (+1/0) from the conduction edge, in eV", "methods_and_checks": ["Plane-wave PAW DFT in our DFT code, in periodic amorphous cells of about 72 metal atoms that a learned potential quenched and r²SCAN relaxed. r²SCAN found the structures, and the hybrids are single points there. DD-PBE0 has 1/ε∞ of exact exchange, and HISS is a double range-separated hybrid. Each site is an O that was chosen for having the largest share of its cell's highest filled level in r²SCAN. \"HSE06, relaxed\" is no single point, but has each structure converged again in HSE06. At each charge DFT relaxed starting structures about the site. Where a first round of those gave a form of the wanted sort, with an even number of electrons, a learned potential proposed more. The lowest form of that sort was taken, which needn't be the lowest in the cell. Where hops were searched, it then settled, step by step, into any lower minimum that it reaches with its charge kept, either over less than 0.2 eV or, if that minimum is no hop away, by a way no higher than its lowest hop. The film wasn't annealed about it. No atom comes or goes, and charge 0 is the perfect film. At +2 two O are bonded, as a peroxide. The first starts lay within about 3.5 Å of the chosen O, and were followed wherever they relaxed to. At +1 one hole is trapped, within 4.2 Å of the chosen O, and may lie on other atoms. A single hole counts as trapped if two atoms have at least 0.45 of its spin in r²SCAN, by Hirshfeld's moments. r²SCAN tends to spread a hole, and to distort the film too little about it. It may find none where a hybrid would, and the hybrids' single points may bind one too weakly. That, or a missed form, would make the correlation energy U too low. So a hole was also relaxed in HSE06 directly, with the metals pushed back from one O near the defect, and the spin set there. It began from r²SCAN's lowest minimum, or from the form with no hole, and r²SCAN's starts may include its result. In \"HSE06, relaxed\", levels and comparisons between sites take the lower of the two forms, unless that hole went over 4.2 Å away. Where it's over 0.1 eV the lower, those comparisons leave out the other methods' values that involve this charge, as a film's means always do. They leave out those values in every method where HSE06's hole didn't stay at the defect, and r²SCAN's lies over 0.2 eV above one that spread or went elsewhere. A formation energy has the Fermi level at the same method's conduction edge and has Kumagai and Oba's correction for a charge's images. A level (q/q′) is the Fermi level at which those charges' lowest forms tie. Unless they say otherwise, levels are counted from the same method's conduction edge in the perfect cell, with its atoms at rest, so a positive one is in the band. The valence edge is that cell's highest filled level, and a level under it means that the holes would rather be in the band. Two charges' forms may lie at different places, and what is calculated from both then includes the energy of that move. A site that has no such form, as one that traps nothing, has no value. At 30 sites of ten such defects in three compositions, r²SCAN's search was repeated with up to twice the starts and other random shakes. Of their 55 forms, 51 kept their energy within 0.05 eV. The other four differed by 0.3 to 0.5 eV (20 to 35% of r²SCAN's mean gap), two each way, so a search can miss a lower form. In cells four times as large, relaxed again in r²SCAN at the lower cutoff and with no new search, 55 formation energies moved by 0.13 eV, and 39 levels by 0.12 (root mean squares; both about 9% of that gap). Those of charged added O, of two holes and of two trapped electrons moved by up to 0.5. One lone hole spread further there. At the same structures, 16 r²SCAN levels differed in VASP by 0.04 eV, and 47 formation energies by 0.08 (root mean squares; 3 and 6% of that gap). From each method's conduction edge, 27 two-electron levels of added O, and of N, F or Cl in an O's place, lay on average 0.60 eV higher in r²SCAN than in the RPA with G₀W₀'s edge, and 0.42 higher in HSE06 (20 and 14% of G₀W₀'s gap). DD-PBE0's and HISS's differed from the RPA's by 2 and 4% of it (root mean squares). No energy or level of this defect in an amorphous film was compared with a measurement, so those and their trends with composition are unchecked. We found no sound measured energy of a peroxide of In, Ga or Zn. In crystals, the enthalpies of making Li₂O₂, SrO₂ and BaO₂ from their metals' oxides and O₂ were compared with measured ones, at 298 K and with r²SCAN's harmonic modes. HSE06's were too high by 0.29 eV for each added O (a root mean square; 49% of their size), which misses our bar of 0.2 eV, DD-PBE0's by 49%, HISS's by 41% and r²SCAN's by 27%. HSE06's changes between metals were off by 17% of the measured changes, within our bar of 50%. In crystalline β-Ga₂O₃ a spin resonance is put down to a hole that traps itself on one O, though that is disputed. r²SCAN's search found none there, which is a miss. HSE06's direct relaxation was added after that, and so doesn't count, but traps one, with its level 0.14 eV (3% of the gap) over the valence edge. HSE06's gap of amorphous InGaZnO₄ is 21% under measured ones, and DD-PBE0's and HISS's are 8 to 9% over."], "members": [{"member": "cell 1, site 157", "r²SCAN": -2.06, "HSE06": -2.57, "DD-PBE0": -3.16, "HISS": -3.09, "HSE06, relaxed": -2.56}, {"member": "cell 2, site 145", "r²SCAN": -2.34, "HSE06": -2.99, "DD-PBE0": -3.63, "HISS": -3.6, "HSE06, relaxed": -2.82}, {"member": "cell 3, site 171", "r²SCAN": -2.29, "HSE06": -2.83, "DD-PBE0": -3.47, "HISS": -3.5, "HSE06, relaxed": -2.82}, {"member": "cell 4, site 134", "r²SCAN": -2.21, "HSE06": -2.64, "DD-PBE0": -3.2, "HISS": -3.15, "HSE06, relaxed": -2.64}, {"member": "cell 5, site 73", "note": "Its defect led to a lower form of the cell.", "HSE06, relaxed": -3.33}, {"member": "cell 6, site 168", "r²SCAN": -2.23, "HSE06": -2.63, "DD-PBE0": -3.16, "HISS": -3.07, "HSE06, relaxed": -2.64}, {"member": "cell 7, site 92", "r²SCAN": -2.34, "HSE06": -2.82, "DD-PBE0": -3.41, "HISS": -3.39, "HSE06, relaxed": -2.83}, {"member": "cell 8, site 171", "r²SCAN": -2.7, "HSE06": -3.47, "DD-PBE0": -4.2, "HISS": -4.29, "HSE06, relaxed": -3.27}], "agreement": {"margin": 0.05, "all methods": {"on_each_member's_sign": {"agree": 7, "disagree": 0}, "on_each_pair's_order": {"agree": 15, "disagree": 0, "too_close_to_tell": 6}}, "r²SCAN against HSE06, relaxed": {"on_each_member's_sign": {"agree": 7, "disagree": 0}, "on_each_pair's_order": {"agree": 17, "disagree": 0, "too_close_to_tell": 4}, "mean_difference": 0.487, "mean_absolute_difference_as_percent_of_the_mean_size": 17.4, "mean_absolute_difference_in_changes_between_members_as_percent_of_their_mean_size": 26.0}, "HSE06 against HSE06, relaxed": {"on_each_member's_sign": {"agree": 7, "disagree": 0}, "on_each_pair's_order": {"agree": 17, "disagree": 0, "too_close_to_tell": 4}, "mean_difference": -0.0529, "mean_absolute_difference_as_percent_of_the_mean_size": 2.1, "mean_absolute_difference_in_changes_between_members_as_percent_of_their_mean_size": 37.2}, "DD-PBE0 against HSE06, relaxed": {"on_each_member's_sign": {"agree": 7, "disagree": 0}, "on_each_pair's_order": {"agree": 15, "disagree": 0, "too_close_to_tell": 6}, "mean_difference": -0.664, "mean_absolute_difference_as_percent_of_the_mean_size": 23.7, "mean_absolute_difference_in_changes_between_members_as_percent_of_their_mean_size": 66.9}, "HISS against HSE06, relaxed": {"on_each_member's_sign": {"agree": 7, "disagree": 0}, "on_each_pair's_order": {"agree": 16, "disagree": 0, "too_close_to_tell": 5}, "mean_difference": -0.644, "mean_absolute_difference_as_percent_of_the_mean_size": 23.0, "mean_absolute_difference_in_changes_between_members_as_percent_of_their_mean_size": 91.4}}}, {"quantity": "the level (+2/0) over the valence edge, in eV", "methods_and_checks": ["Plane-wave PAW DFT in our DFT code, in periodic amorphous cells of about 72 metal atoms that a learned potential quenched and r²SCAN relaxed. r²SCAN found the structures, and the hybrids are single points there. DD-PBE0 has 1/ε∞ of exact exchange, and HISS is a double range-separated hybrid. Each site is an O that was chosen for having the largest share of its cell's highest filled level in r²SCAN. \"HSE06, relaxed\" is no single point, but has each structure converged again in HSE06. At each charge DFT relaxed starting structures about the site. Where a first round of those gave a form of the wanted sort, with an even number of electrons, a learned potential proposed more. The lowest form of that sort was taken, which needn't be the lowest in the cell. Where hops were searched, it then settled, step by step, into any lower minimum that it reaches with its charge kept, either over less than 0.2 eV or, if that minimum is no hop away, by a way no higher than its lowest hop. The film wasn't annealed about it. No atom comes or goes, and charge 0 is the perfect film. At +2 two O are bonded, as a peroxide. The first starts lay within about 3.5 Å of the chosen O, and were followed wherever they relaxed to. At +1 one hole is trapped, within 4.2 Å of the chosen O, and may lie on other atoms. A single hole counts as trapped if two atoms have at least 0.45 of its spin in r²SCAN, by Hirshfeld's moments. r²SCAN tends to spread a hole, and to distort the film too little about it. It may find none where a hybrid would, and the hybrids' single points may bind one too weakly. That, or a missed form, would make the correlation energy U too low. So a hole was also relaxed in HSE06 directly, with the metals pushed back from one O near the defect, and the spin set there. It began from r²SCAN's lowest minimum, or from the form with no hole, and r²SCAN's starts may include its result. In \"HSE06, relaxed\", levels and comparisons between sites take the lower of the two forms, unless that hole went over 4.2 Å away. Where it's over 0.1 eV the lower, those comparisons leave out the other methods' values that involve this charge, as a film's means always do. They leave out those values in every method where HSE06's hole didn't stay at the defect, and r²SCAN's lies over 0.2 eV above one that spread or went elsewhere. A formation energy has the Fermi level at the same method's conduction edge and has Kumagai and Oba's correction for a charge's images. A level (q/q′) is the Fermi level at which those charges' lowest forms tie. Unless they say otherwise, levels are counted from the same method's conduction edge in the perfect cell, with its atoms at rest, so a positive one is in the band. The valence edge is that cell's highest filled level, and a level under it means that the holes would rather be in the band. Two charges' forms may lie at different places, and what is calculated from both then includes the energy of that move. A site that has no such form, as one that traps nothing, has no value. At 30 sites of ten such defects in three compositions, r²SCAN's search was repeated with up to twice the starts and other random shakes. Of their 55 forms, 51 kept their energy within 0.05 eV. The other four differed by 0.3 to 0.5 eV (20 to 35% of r²SCAN's mean gap), two each way, so a search can miss a lower form. In cells four times as large, relaxed again in r²SCAN at the lower cutoff and with no new search, 55 formation energies moved by 0.13 eV, and 39 levels by 0.12 (root mean squares; both about 9% of that gap). Those of charged added O, of two holes and of two trapped electrons moved by up to 0.5. One lone hole spread further there. At the same structures, 16 r²SCAN levels differed in VASP by 0.04 eV, and 47 formation energies by 0.08 (root mean squares; 3 and 6% of that gap). From each method's conduction edge, 27 two-electron levels of added O, and of N, F or Cl in an O's place, lay on average 0.60 eV higher in r²SCAN than in the RPA with G₀W₀'s edge, and 0.42 higher in HSE06 (20 and 14% of G₀W₀'s gap). DD-PBE0's and HISS's differed from the RPA's by 2 and 4% of it (root mean squares). No energy or level of this defect in an amorphous film was compared with a measurement, so those and their trends with composition are unchecked. We found no sound measured energy of a peroxide of In, Ga or Zn. In crystals, the enthalpies of making Li₂O₂, SrO₂ and BaO₂ from their metals' oxides and O₂ were compared with measured ones, at 298 K and with r²SCAN's harmonic modes. HSE06's were too high by 0.29 eV for each added O (a root mean square; 49% of their size), which misses our bar of 0.2 eV, DD-PBE0's by 49%, HISS's by 41% and r²SCAN's by 27%. HSE06's changes between metals were off by 17% of the measured changes, within our bar of 50%. In crystalline β-Ga₂O₃ a spin resonance is put down to a hole that traps itself on one O, though that is disputed. r²SCAN's search found none there, which is a miss. HSE06's direct relaxation was added after that, and so doesn't count, but traps one, with its level 0.14 eV (3% of the gap) over the valence edge. HSE06's gap of amorphous InGaZnO₄ is 21% under measured ones, and DD-PBE0's and HISS's are 8 to 9% over."], "members": [{"member": "cell 1, site 157", "r²SCAN": -0.05, "HSE06": 0.96, "DD-PBE0": 1.7, "HISS": 1.47, "HSE06, relaxed": 1.0}, {"member": "cell 2, site 145", "r²SCAN": -0.18, "HSE06": 0.73, "DD-PBE0": 1.46, "HISS": 1.2, "HSE06, relaxed": 0.76}, {"member": "cell 3, site 171", "r²SCAN": -0.14, "HSE06": 0.84, "DD-PBE0": 1.58, "HISS": 1.31, "HSE06, relaxed": 0.88}, {"member": "cell 4, site 134", "r²SCAN": -0.03, "HSE06": 0.87, "DD-PBE0": 1.61, "HISS": 1.38, "HSE06, relaxed": 0.88}, {"member": "cell 5, site 73", "note": "Its defect led to a lower form of the cell.", "r²SCAN": -0.08, "HSE06": 0.91, "DD-PBE0": 1.68, "HISS": 1.46, "HSE06, relaxed": 0.86}, {"member": "cell 6, site 168", "r²SCAN": -0.33, "HSE06": 0.63, "DD-PBE0": 1.36, "HISS": 1.05, "HSE06, relaxed": 0.65}, {"member": "cell 7, site 92", "r²SCAN": 0.01, "HSE06": 1.05, "DD-PBE0": 1.82, "HISS": 1.61, "HSE06, relaxed": 1.06}, {"member": "cell 8, site 171", "r²SCAN": 0.0, "HSE06": 0.97, "DD-PBE0": 1.71, "HISS": 1.48, "HSE06, relaxed": 1.0}], "agreement": {"margin": 0.05, "all methods": {"on_each_member's_sign": {"agree": 0, "disagree": 4, "too_close_to_tell": 4}, "on_each_pair's_order": {"agree": 17, "disagree": 0, "too_close_to_tell": 11}}, "HSE06 against r²SCAN": {"on_each_member's_sign": {"agree": 0, "disagree": 4, "too_close_to_tell": 4}, "on_each_pair's_order": {"agree": 19, "disagree": 0, "too_close_to_tell": 9}, "mean_difference": 0.97, "mean_absolute_difference_as_percent_of_the_mean_size": 946.3, "mean_absolute_difference_in_changes_between_members_as_percent_of_their_mean_size": 43.4}, "DD-PBE0 against r²SCAN": {"on_each_member's_sign": {"agree": 0, "disagree": 4, "too_close_to_tell": 4}, "on_each_pair's_order": {"agree": 18, "disagree": 0, "too_close_to_tell": 10}, "mean_difference": 1.72, "mean_absolute_difference_as_percent_of_the_mean_size": 1673.2, "mean_absolute_difference_in_changes_between_members_as_percent_of_their_mean_size": 54.4}, "HISS against r²SCAN": {"on_each_member's_sign": {"agree": 0, "disagree": 4, "too_close_to_tell": 4}, "on_each_pair's_order": {"agree": 19, "disagree": 0, "too_close_to_tell": 9}, "mean_difference": 1.47, "mean_absolute_difference_as_percent_of_the_mean_size": 1434.1, "mean_absolute_difference_in_changes_between_members_as_percent_of_their_mean_size": 74.2}, "HSE06, relaxed against r²SCAN": {"on_each_member's_sign": {"agree": 0, "disagree": 4, "too_close_to_tell": 4}, "on_each_pair's_order": {"agree": 18, "disagree": 0, "too_close_to_tell": 10}, "mean_difference": 0.986, "mean_absolute_difference_as_percent_of_the_mean_size": 962.2, "mean_absolute_difference_in_changes_between_members_as_percent_of_their_mean_size": 49.2}}}, {"quantity": "the level (+2/+1) over the valence edge, in eV", "methods_and_checks": ["Plane-wave PAW DFT in our DFT code, in periodic amorphous cells of about 72 metal atoms that a learned potential quenched and r²SCAN relaxed. r²SCAN found the structures, and the hybrids are single points there. DD-PBE0 has 1/ε∞ of exact exchange, and HISS is a double range-separated hybrid. Each site is an O that was chosen for having the largest share of its cell's highest filled level in r²SCAN. \"HSE06, relaxed\" is no single point, but has each structure converged again in HSE06. At each charge DFT relaxed starting structures about the site. Where a first round of those gave a form of the wanted sort, with an even number of electrons, a learned potential proposed more. The lowest form of that sort was taken, which needn't be the lowest in the cell. Where hops were searched, it then settled, step by step, into any lower minimum that it reaches with its charge kept, either over less than 0.2 eV or, if that minimum is no hop away, by a way no higher than its lowest hop. The film wasn't annealed about it. No atom comes or goes, and charge 0 is the perfect film. At +2 two O are bonded, as a peroxide. The first starts lay within about 3.5 Å of the chosen O, and were followed wherever they relaxed to. At +1 one hole is trapped, within 4.2 Å of the chosen O, and may lie on other atoms. A single hole counts as trapped if two atoms have at least 0.45 of its spin in r²SCAN, by Hirshfeld's moments. r²SCAN tends to spread a hole, and to distort the film too little about it. It may find none where a hybrid would, and the hybrids' single points may bind one too weakly. That, or a missed form, would make the correlation energy U too low. So a hole was also relaxed in HSE06 directly, with the metals pushed back from one O near the defect, and the spin set there. It began from r²SCAN's lowest minimum, or from the form with no hole, and r²SCAN's starts may include its result. In \"HSE06, relaxed\", levels and comparisons between sites take the lower of the two forms, unless that hole went over 4.2 Å away. Where it's over 0.1 eV the lower, those comparisons leave out the other methods' values that involve this charge, as a film's means always do. They leave out those values in every method where HSE06's hole didn't stay at the defect, and r²SCAN's lies over 0.2 eV above one that spread or went elsewhere. A formation energy has the Fermi level at the same method's conduction edge and has Kumagai and Oba's correction for a charge's images. A level (q/q′) is the Fermi level at which those charges' lowest forms tie. Unless they say otherwise, levels are counted from the same method's conduction edge in the perfect cell, with its atoms at rest, so a positive one is in the band. The valence edge is that cell's highest filled level, and a level under it means that the holes would rather be in the band. Two charges' forms may lie at different places, and what is calculated from both then includes the energy of that move. A site that has no such form, as one that traps nothing, has no value. At 30 sites of ten such defects in three compositions, r²SCAN's search was repeated with up to twice the starts and other random shakes. Of their 55 forms, 51 kept their energy within 0.05 eV. The other four differed by 0.3 to 0.5 eV (20 to 35% of r²SCAN's mean gap), two each way, so a search can miss a lower form. In cells four times as large, relaxed again in r²SCAN at the lower cutoff and with no new search, 55 formation energies moved by 0.13 eV, and 39 levels by 0.12 (root mean squares; both about 9% of that gap). Those of charged added O, of two holes and of two trapped electrons moved by up to 0.5. One lone hole spread further there. At the same structures, 16 r²SCAN levels differed in VASP by 0.04 eV, and 47 formation energies by 0.08 (root mean squares; 3 and 6% of that gap). From each method's conduction edge, 27 two-electron levels of added O, and of N, F or Cl in an O's place, lay on average 0.60 eV higher in r²SCAN than in the RPA with G₀W₀'s edge, and 0.42 higher in HSE06 (20 and 14% of G₀W₀'s gap). DD-PBE0's and HISS's differed from the RPA's by 2 and 4% of it (root mean squares). No energy or level of this defect in an amorphous film was compared with a measurement, so those and their trends with composition are unchecked. We found no sound measured energy of a peroxide of In, Ga or Zn. In crystals, the enthalpies of making Li₂O₂, SrO₂ and BaO₂ from their metals' oxides and O₂ were compared with measured ones, at 298 K and with r²SCAN's harmonic modes. HSE06's were too high by 0.29 eV for each added O (a root mean square; 49% of their size), which misses our bar of 0.2 eV, DD-PBE0's by 49%, HISS's by 41% and r²SCAN's by 27%. HSE06's changes between metals were off by 17% of the measured changes, within our bar of 50%. In crystalline β-Ga₂O₃ a spin resonance is put down to a hole that traps itself on one O, though that is disputed. r²SCAN's search found none there, which is a miss. HSE06's direct relaxation was added after that, and so doesn't count, but traps one, with its level 0.14 eV (3% of the gap) over the valence edge. HSE06's gap of amorphous InGaZnO₄ is 21% under measured ones, and DD-PBE0's and HISS's are 8 to 9% over."], "members": [{"member": "cell 1, site 157", "r²SCAN": -0.19, "HSE06": 1.1, "DD-PBE0": 1.88, "HISS": 1.68, "HSE06, relaxed": 1.12}, {"member": "cell 2, site 145", "r²SCAN": -0.14, "HSE06": 1.12, "DD-PBE0": 1.92, "HISS": 1.74, "HSE06, relaxed": 0.98}, {"member": "cell 3, site 171", "r²SCAN": -0.11, "HSE06": 1.18, "DD-PBE0": 1.97, "HISS": 1.81, "HSE06, relaxed": 1.19}, {"member": "cell 4, site 134", "r²SCAN": -0.01, "HSE06": 1.05, "DD-PBE0": 1.77, "HISS": 1.52, "HSE06, relaxed": 1.05}, {"member": "cell 5, site 73", "note": "Its defect led to a lower form of the cell. Its charges' forms lie 3.1 Å apart.", "HSE06, relaxed": 1.54}, {"member": "cell 6, site 168", "r²SCAN": -0.58, "HSE06": 0.51, "DD-PBE0": 1.2, "HISS": 0.84, "HSE06, relaxed": 0.53}, {"member": "cell 7, site 92", "note": "Its charges' forms lie 3.8 Å apart.", "r²SCAN": 0.12, "HSE06": 1.41, "DD-PBE0": 2.24, "HISS": 2.16, "HSE06, relaxed": 1.42}, {"member": "cell 8, site 171", "note": "Its charges' forms lie 3.5 Å apart.", "r²SCAN": 0.31, "HSE06": 1.79, "DD-PBE0": 2.67, "HISS": 2.62, "HSE06, relaxed": 1.6}], "agreement": {"margin": 0.05, "all methods": {"on_each_member's_sign": {"agree": 2, "disagree": 4, "too_close_to_tell": 1}, "on_each_pair's_order": {"agree": 16, "disagree": 4, "too_close_to_tell": 1}}, "r²SCAN against HSE06, relaxed": {"on_each_member's_sign": {"agree": 2, "disagree": 4, "too_close_to_tell": 1}, "on_each_pair's_order": {"agree": 17, "disagree": 2, "too_close_to_tell": 2}, "mean_difference": -1.21, "mean_absolute_difference_as_percent_of_the_mean_size": 107.6, "mean_absolute_difference_in_changes_between_members_as_percent_of_their_mean_size": 31.0}, "HSE06 against HSE06, relaxed": {"on_each_member's_sign": {"agree": 7, "disagree": 0}, "on_each_pair's_order": {"agree": 18, "disagree": 1, "too_close_to_tell": 2}, "mean_difference": 0.0386, "mean_absolute_difference_as_percent_of_the_mean_size": 4.9, "mean_absolute_difference_in_changes_between_members_as_percent_of_their_mean_size": 22.7}, "DD-PBE0 against HSE06, relaxed": {"on_each_member's_sign": {"agree": 7, "disagree": 0}, "on_each_pair's_order": {"agree": 18, "disagree": 1, "too_close_to_tell": 2}, "mean_difference": 0.823, "mean_absolute_difference_as_percent_of_the_mean_size": 73.0, "mean_absolute_difference_in_changes_between_members_as_percent_of_their_mean_size": 40.2}, "HISS against HSE06, relaxed": {"on_each_member's_sign": {"agree": 7, "disagree": 0}, "on_each_pair's_order": {"agree": 19, "disagree": 2}, "mean_difference": 0.64, "mean_absolute_difference_as_percent_of_the_mean_size": 56.8, "mean_absolute_difference_in_changes_between_members_as_percent_of_their_mean_size": 68.3}}}, {"quantity": "the level (+1/0) over the valence edge, in eV", "methods_and_checks": ["Plane-wave PAW DFT in our DFT code, in periodic amorphous cells of about 72 metal atoms that a learned potential quenched and r²SCAN relaxed. r²SCAN found the structures, and the hybrids are single points there. DD-PBE0 has 1/ε∞ of exact exchange, and HISS is a double range-separated hybrid. Each site is an O that was chosen for having the largest share of its cell's highest filled level in r²SCAN. \"HSE06, relaxed\" is no single point, but has each structure converged again in HSE06. At each charge DFT relaxed starting structures about the site. Where a first round of those gave a form of the wanted sort, with an even number of electrons, a learned potential proposed more. The lowest form of that sort was taken, which needn't be the lowest in the cell. Where hops were searched, it then settled, step by step, into any lower minimum that it reaches with its charge kept, either over less than 0.2 eV or, if that minimum is no hop away, by a way no higher than its lowest hop. The film wasn't annealed about it. No atom comes or goes, and charge 0 is the perfect film. At +2 two O are bonded, as a peroxide. The first starts lay within about 3.5 Å of the chosen O, and were followed wherever they relaxed to. At +1 one hole is trapped, within 4.2 Å of the chosen O, and may lie on other atoms. A single hole counts as trapped if two atoms have at least 0.45 of its spin in r²SCAN, by Hirshfeld's moments. r²SCAN tends to spread a hole, and to distort the film too little about it. It may find none where a hybrid would, and the hybrids' single points may bind one too weakly. That, or a missed form, would make the correlation energy U too low. So a hole was also relaxed in HSE06 directly, with the metals pushed back from one O near the defect, and the spin set there. It began from r²SCAN's lowest minimum, or from the form with no hole, and r²SCAN's starts may include its result. In \"HSE06, relaxed\", levels and comparisons between sites take the lower of the two forms, unless that hole went over 4.2 Å away. Where it's over 0.1 eV the lower, those comparisons leave out the other methods' values that involve this charge, as a film's means always do. They leave out those values in every method where HSE06's hole didn't stay at the defect, and r²SCAN's lies over 0.2 eV above one that spread or went elsewhere. A formation energy has the Fermi level at the same method's conduction edge and has Kumagai and Oba's correction for a charge's images. A level (q/q′) is the Fermi level at which those charges' lowest forms tie. Unless they say otherwise, levels are counted from the same method's conduction edge in the perfect cell, with its atoms at rest, so a positive one is in the band. The valence edge is that cell's highest filled level, and a level under it means that the holes would rather be in the band. Two charges' forms may lie at different places, and what is calculated from both then includes the energy of that move. A site that has no such form, as one that traps nothing, has no value. At 30 sites of ten such defects in three compositions, r²SCAN's search was repeated with up to twice the starts and other random shakes. Of their 55 forms, 51 kept their energy within 0.05 eV. The other four differed by 0.3 to 0.5 eV (20 to 35% of r²SCAN's mean gap), two each way, so a search can miss a lower form. In cells four times as large, relaxed again in r²SCAN at the lower cutoff and with no new search, 55 formation energies moved by 0.13 eV, and 39 levels by 0.12 (root mean squares; both about 9% of that gap). Those of charged added O, of two holes and of two trapped electrons moved by up to 0.5. One lone hole spread further there. At the same structures, 16 r²SCAN levels differed in VASP by 0.04 eV, and 47 formation energies by 0.08 (root mean squares; 3 and 6% of that gap). From each method's conduction edge, 27 two-electron levels of added O, and of N, F or Cl in an O's place, lay on average 0.60 eV higher in r²SCAN than in the RPA with G₀W₀'s edge, and 0.42 higher in HSE06 (20 and 14% of G₀W₀'s gap). DD-PBE0's and HISS's differed from the RPA's by 2 and 4% of it (root mean squares). No energy or level of this defect in an amorphous film was compared with a measurement, so those and their trends with composition are unchecked. We found no sound measured energy of a peroxide of In, Ga or Zn. In crystals, the enthalpies of making Li₂O₂, SrO₂ and BaO₂ from their metals' oxides and O₂ were compared with measured ones, at 298 K and with r²SCAN's harmonic modes. HSE06's were too high by 0.29 eV for each added O (a root mean square; 49% of their size), which misses our bar of 0.2 eV, DD-PBE0's by 49%, HISS's by 41% and r²SCAN's by 27%. HSE06's changes between metals were off by 17% of the measured changes, within our bar of 50%. In crystalline β-Ga₂O₃ a spin resonance is put down to a hole that traps itself on one O, though that is disputed. r²SCAN's search found none there, which is a miss. HSE06's direct relaxation was added after that, and so doesn't count, but traps one, with its level 0.14 eV (3% of the gap) over the valence edge. HSE06's gap of amorphous InGaZnO₄ is 21% under measured ones, and DD-PBE0's and HISS's are 8 to 9% over."], "members": [{"member": "cell 1, site 157", "r²SCAN": 0.1, "HSE06": 0.81, "DD-PBE0": 1.53, "HISS": 1.26, "HSE06, relaxed": 0.87}, {"member": "cell 2, site 145", "r²SCAN": -0.21, "HSE06": 0.34, "DD-PBE0": 1.0, "HISS": 0.65, "HSE06, relaxed": 0.54}, {"member": "cell 3, site 171", "r²SCAN": -0.17, "HSE06": 0.51, "DD-PBE0": 1.19, "HISS": 0.8, "HSE06, relaxed": 0.58}, {"member": "cell 4, site 134", "r²SCAN": -0.05, "HSE06": 0.69, "DD-PBE0": 1.45, "HISS": 1.24, "HSE06, relaxed": 0.71}, {"member": "cell 5, site 73", "note": "Its defect led to a lower form of the cell.", "HSE06, relaxed": 0.18}, {"member": "cell 6, site 168", "r²SCAN": -0.08, "HSE06": 0.74, "DD-PBE0": 1.52, "HISS": 1.25, "HSE06, relaxed": 0.77}, {"member": "cell 7, site 92", "r²SCAN": -0.09, "HSE06": 0.68, "DD-PBE0": 1.4, "HISS": 1.05, "HSE06, relaxed": 0.69}, {"member": "cell 8, site 171", "r²SCAN": -0.31, "HSE06": 0.16, "DD-PBE0": 0.75, "HISS": 0.35, "HSE06, relaxed": 0.39}], "agreement": {"margin": 0.05, "all methods": {"on_each_member's_sign": {"agree": 1, "disagree": 5, "too_close_to_tell": 1}, "on_each_pair's_order": {"agree": 15, "disagree": 0, "too_close_to_tell": 6}}, "r²SCAN against HSE06, relaxed": {"on_each_member's_sign": {"agree": 1, "disagree": 5, "too_close_to_tell": 1}, "on_each_pair's_order": {"agree": 17, "disagree": 0, "too_close_to_tell": 4}, "mean_difference": -0.766, "mean_absolute_difference_as_percent_of_the_mean_size": 117.8, "mean_absolute_difference_in_changes_between_members_as_percent_of_their_mean_size": 26.1}, "HSE06 against HSE06, relaxed": {"on_each_member's_sign": {"agree": 7, "disagree": 0}, "on_each_pair's_order": {"agree": 18, "disagree": 0, "too_close_to_tell": 3}, "mean_difference": -0.0886, "mean_absolute_difference_as_percent_of_the_mean_size": 13.6, "mean_absolute_difference_in_changes_between_members_as_percent_of_their_mean_size": 52.2}, "DD-PBE0 against HSE06, relaxed": {"on_each_member's_sign": {"agree": 7, "disagree": 0}, "on_each_pair's_order": {"agree": 18, "disagree": 0, "too_close_to_tell": 3}, "mean_difference": 0.613, "mean_absolute_difference_as_percent_of_the_mean_size": 94.3, "mean_absolute_difference_in_changes_between_members_as_percent_of_their_mean_size": 90.1}, "HISS against HSE06, relaxed": {"on_each_member's_sign": {"agree": 7, "disagree": 0}, "on_each_pair's_order": {"agree": 16, "disagree": 0, "too_close_to_tell": 5}, "mean_difference": 0.293, "mean_absolute_difference_as_percent_of_the_mean_size": 46.8, "mean_absolute_difference_in_changes_between_members_as_percent_of_their_mean_size": 129.1}}}, {"quantity": "the correlation energy U, which is the second electron's level less the first's, in eV", "methods_and_checks": ["Plane-wave PAW DFT in our DFT code, in periodic amorphous cells of about 72 metal atoms that a learned potential quenched and r²SCAN relaxed. r²SCAN found the structures, and the hybrids are single points there. DD-PBE0 has 1/ε∞ of exact exchange, and HISS is a double range-separated hybrid. Each site is an O that was chosen for having the largest share of its cell's highest filled level in r²SCAN. \"HSE06, relaxed\" is no single point, but has each structure converged again in HSE06. At each charge DFT relaxed starting structures about the site. Where a first round of those gave a form of the wanted sort, with an even number of electrons, a learned potential proposed more. The lowest form of that sort was taken, which needn't be the lowest in the cell. Where hops were searched, it then settled, step by step, into any lower minimum that it reaches with its charge kept, either over less than 0.2 eV or, if that minimum is no hop away, by a way no higher than its lowest hop. The film wasn't annealed about it. No atom comes or goes, and charge 0 is the perfect film. At +2 two O are bonded, as a peroxide. The first starts lay within about 3.5 Å of the chosen O, and were followed wherever they relaxed to. At +1 one hole is trapped, within 4.2 Å of the chosen O, and may lie on other atoms. A single hole counts as trapped if two atoms have at least 0.45 of its spin in r²SCAN, by Hirshfeld's moments. r²SCAN tends to spread a hole, and to distort the film too little about it. It may find none where a hybrid would, and the hybrids' single points may bind one too weakly. That, or a missed form, would make the correlation energy U too low. So a hole was also relaxed in HSE06 directly, with the metals pushed back from one O near the defect, and the spin set there. It began from r²SCAN's lowest minimum, or from the form with no hole, and r²SCAN's starts may include its result. In \"HSE06, relaxed\", levels and comparisons between sites take the lower of the two forms, unless that hole went over 4.2 Å away. Where it's over 0.1 eV the lower, those comparisons leave out the other methods' values that involve this charge, as a film's means always do. They leave out those values in every method where HSE06's hole didn't stay at the defect, and r²SCAN's lies over 0.2 eV above one that spread or went elsewhere. A formation energy has the Fermi level at the same method's conduction edge and has Kumagai and Oba's correction for a charge's images. A level (q/q′) is the Fermi level at which those charges' lowest forms tie. Unless they say otherwise, levels are counted from the same method's conduction edge in the perfect cell, with its atoms at rest, so a positive one is in the band. The valence edge is that cell's highest filled level, and a level under it means that the holes would rather be in the band. Two charges' forms may lie at different places, and what is calculated from both then includes the energy of that move. A site that has no such form, as one that traps nothing, has no value. At 30 sites of ten such defects in three compositions, r²SCAN's search was repeated with up to twice the starts and other random shakes. Of their 55 forms, 51 kept their energy within 0.05 eV. The other four differed by 0.3 to 0.5 eV (20 to 35% of r²SCAN's mean gap), two each way, so a search can miss a lower form. In cells four times as large, relaxed again in r²SCAN at the lower cutoff and with no new search, 55 formation energies moved by 0.13 eV, and 39 levels by 0.12 (root mean squares; both about 9% of that gap). Those of charged added O, of two holes and of two trapped electrons moved by up to 0.5. One lone hole spread further there. At the same structures, 16 r²SCAN levels differed in VASP by 0.04 eV, and 47 formation energies by 0.08 (root mean squares; 3 and 6% of that gap). From each method's conduction edge, 27 two-electron levels of added O, and of N, F or Cl in an O's place, lay on average 0.60 eV higher in r²SCAN than in the RPA with G₀W₀'s edge, and 0.42 higher in HSE06 (20 and 14% of G₀W₀'s gap). DD-PBE0's and HISS's differed from the RPA's by 2 and 4% of it (root mean squares). No energy or level of this defect in an amorphous film was compared with a measurement, so those and their trends with composition are unchecked. We found no sound measured energy of a peroxide of In, Ga or Zn. In crystals, the enthalpies of making Li₂O₂, SrO₂ and BaO₂ from their metals' oxides and O₂ were compared with measured ones, at 298 K and with r²SCAN's harmonic modes. HSE06's were too high by 0.29 eV for each added O (a root mean square; 49% of their size), which misses our bar of 0.2 eV, DD-PBE0's by 49%, HISS's by 41% and r²SCAN's by 27%. HSE06's changes between metals were off by 17% of the measured changes, within our bar of 50%. In crystalline β-Ga₂O₃ a spin resonance is put down to a hole that traps itself on one O, though that is disputed. r²SCAN's search found none there, which is a miss. HSE06's direct relaxation was added after that, and so doesn't count, but traps one, with its level 0.14 eV (3% of the gap) over the valence edge. HSE06's gap of amorphous InGaZnO₄ is 21% under measured ones, and DD-PBE0's and HISS's are 8 to 9% over."], "members": [{"member": "cell 1, site 157", "r²SCAN": 0.3, "HSE06": -0.28, "DD-PBE0": -0.35, "HISS": -0.42, "HSE06, relaxed": -0.25}, {"member": "cell 2, site 145", "r²SCAN": -0.06, "HSE06": -0.78, "DD-PBE0": -0.93, "HISS": -1.09, "HSE06, relaxed": -0.43}, {"member": "cell 3, site 171", "r²SCAN": -0.06, "HSE06": -0.67, "DD-PBE0": -0.78, "HISS": -1.01, "HSE06, relaxed": -0.61}, {"member": "cell 4, site 134", "r²SCAN": -0.04, "HSE06": -0.37, "DD-PBE0": -0.33, "HISS": -0.29, "HSE06, relaxed": -0.34}, {"member": "cell 5, site 73", "note": "Its defect led to a lower form of the cell. Its charges' forms lie 3.1 Å apart.", "HSE06, relaxed": -1.36}, {"member": "cell 6, site 168", "r²SCAN": 0.5, "HSE06": 0.24, "DD-PBE0": 0.32, "HISS": 0.41, "HSE06, relaxed": 0.25}, {"member": "cell 7, site 92", "note": "Its charges' forms lie 3.8 Å apart.", "r²SCAN": -0.2, "HSE06": -0.73, "DD-PBE0": -0.84, "HISS": -1.1, "HSE06, relaxed": -0.73}, {"member": "cell 8, site 171", "note": "Its charges' forms lie 3.5 Å apart.", "r²SCAN": -0.62, "HSE06": -1.63, "DD-PBE0": -1.92, "HISS": -2.28, "HSE06, relaxed": -1.21}], "agreement": {"margin": 0.05, "all methods": {"on_each_member's_sign": {"agree": 5, "disagree": 1, "too_close_to_tell": 1}, "on_each_pair's_order": {"agree": 16, "disagree": 3, "too_close_to_tell": 2}}, "r²SCAN against HSE06, relaxed": {"on_each_member's_sign": {"agree": 5, "disagree": 1, "too_close_to_tell": 1}, "on_each_pair's_order": {"agree": 18, "disagree": 0, "too_close_to_tell": 3}, "mean_difference": 0.449, "mean_absolute_difference_as_percent_of_the_mean_size": 82.2, "mean_absolute_difference_in_changes_between_members_as_percent_of_their_mean_size": 30.3}, "HSE06 against HSE06, relaxed": {"on_each_member's_sign": {"agree": 7, "disagree": 0}, "on_each_pair's_order": {"agree": 19, "disagree": 1, "too_close_to_tell": 1}, "mean_difference": -0.129, "mean_absolute_difference_as_percent_of_the_mean_size": 23.6, "mean_absolute_difference_in_changes_between_members_as_percent_of_their_mean_size": 35.1}, "DD-PBE0 against HSE06, relaxed": {"on_each_member's_sign": {"agree": 7, "disagree": 0}, "on_each_pair's_order": {"agree": 18, "disagree": 2, "too_close_to_tell": 1}, "mean_difference": -0.216, "mean_absolute_difference_as_percent_of_the_mean_size": 43.7, "mean_absolute_difference_in_changes_between_members_as_percent_of_their_mean_size": 61.1}, "HISS against HSE06, relaxed": {"on_each_member's_sign": {"agree": 7, "disagree": 0}, "on_each_pair's_order": {"agree": 18, "disagree": 2, "too_close_to_tell": 1}, "mean_difference": -0.351, "mean_absolute_difference_as_percent_of_the_mean_size": 75.4, "mean_absolute_difference_in_changes_between_members_as_percent_of_their_mean_size": 95.2}}}, {"quantity": "the formation energy at charge +2, in eV", "methods_and_checks": ["Plane-wave PAW DFT in our DFT code, in periodic amorphous cells of about 72 metal atoms that a learned potential quenched and r²SCAN relaxed. r²SCAN found the structures, and the hybrids are single points there. DD-PBE0 has 1/ε∞ of exact exchange, and HISS is a double range-separated hybrid. Each site is an O that was chosen for having the largest share of its cell's highest filled level in r²SCAN. \"HSE06, relaxed\" is no single point, but has each structure converged again in HSE06. At each charge DFT relaxed starting structures about the site. Where a first round of those gave a form of the wanted sort, with an even number of electrons, a learned potential proposed more. The lowest form of that sort was taken, which needn't be the lowest in the cell. Where hops were searched, it then settled, step by step, into any lower minimum that it reaches with its charge kept, either over less than 0.2 eV or, if that minimum is no hop away, by a way no higher than its lowest hop. The film wasn't annealed about it. No atom comes or goes, and charge 0 is the perfect film. At +2 two O are bonded, as a peroxide. The first starts lay within about 3.5 Å of the chosen O, and were followed wherever they relaxed to. At +1 one hole is trapped, within 4.2 Å of the chosen O, and may lie on other atoms. A single hole counts as trapped if two atoms have at least 0.45 of its spin in r²SCAN, by Hirshfeld's moments. r²SCAN tends to spread a hole, and to distort the film too little about it. It may find none where a hybrid would, and the hybrids' single points may bind one too weakly. That, or a missed form, would make the correlation energy U too low. So a hole was also relaxed in HSE06 directly, with the metals pushed back from one O near the defect, and the spin set there. It began from r²SCAN's lowest minimum, or from the form with no hole, and r²SCAN's starts may include its result. In \"HSE06, relaxed\", levels and comparisons between sites take the lower of the two forms, unless that hole went over 4.2 Å away. Where it's over 0.1 eV the lower, those comparisons leave out the other methods' values that involve this charge, as a film's means always do. They leave out those values in every method where HSE06's hole didn't stay at the defect, and r²SCAN's lies over 0.2 eV above one that spread or went elsewhere. A formation energy has the Fermi level at the same method's conduction edge and has Kumagai and Oba's correction for a charge's images. A level (q/q′) is the Fermi level at which those charges' lowest forms tie. Unless they say otherwise, levels are counted from the same method's conduction edge in the perfect cell, with its atoms at rest, so a positive one is in the band. The valence edge is that cell's highest filled level, and a level under it means that the holes would rather be in the band. Two charges' forms may lie at different places, and what is calculated from both then includes the energy of that move. A site that has no such form, as one that traps nothing, has no value. At 30 sites of ten such defects in three compositions, r²SCAN's search was repeated with up to twice the starts and other random shakes. Of their 55 forms, 51 kept their energy within 0.05 eV. The other four differed by 0.3 to 0.5 eV (20 to 35% of r²SCAN's mean gap), two each way, so a search can miss a lower form. In cells four times as large, relaxed again in r²SCAN at the lower cutoff and with no new search, 55 formation energies moved by 0.13 eV, and 39 levels by 0.12 (root mean squares; both about 9% of that gap). Those of charged added O, of two holes and of two trapped electrons moved by up to 0.5. One lone hole spread further there. At the same structures, 16 r²SCAN levels differed in VASP by 0.04 eV, and 47 formation energies by 0.08 (root mean squares; 3 and 6% of that gap). From each method's conduction edge, 27 two-electron levels of added O, and of N, F or Cl in an O's place, lay on average 0.60 eV higher in r²SCAN than in the RPA with G₀W₀'s edge, and 0.42 higher in HSE06 (20 and 14% of G₀W₀'s gap). DD-PBE0's and HISS's differed from the RPA's by 2 and 4% of it (root mean squares). No energy or level of this defect in an amorphous film was compared with a measurement, so those and their trends with composition are unchecked. We found no sound measured energy of a peroxide of In, Ga or Zn. In crystals, the enthalpies of making Li₂O₂, SrO₂ and BaO₂ from their metals' oxides and O₂ were compared with measured ones, at 298 K and with r²SCAN's harmonic modes. HSE06's were too high by 0.29 eV for each added O (a root mean square; 49% of their size), which misses our bar of 0.2 eV, DD-PBE0's by 49%, HISS's by 41% and r²SCAN's by 27%. HSE06's changes between metals were off by 17% of the measured changes, within our bar of 50%. In crystalline β-Ga₂O₃ a spin resonance is put down to a hole that traps itself on one O, though that is disputed. r²SCAN's search found none there, which is a miss. HSE06's direct relaxation was added after that, and so doesn't count, but traps one, with its level 0.14 eV (3% of the gap) over the valence edge. HSE06's gap of amorphous InGaZnO₄ is 21% under measured ones, and DD-PBE0's and HISS's are 8 to 9% over."], "members": [{"member": "cell 1, site 157", "r²SCAN": 4.42, "HSE06": 4.85, "DD-PBE0": 5.98, "HISS": 5.75, "HSE06, relaxed": 4.87}, {"member": "cell 2, site 145", "r²SCAN": 4.62, "HSE06": 5.19, "DD-PBE0": 6.33, "HISS": 6.11, "HSE06, relaxed": 5.22}, {"member": "cell 3, site 171", "r²SCAN": 4.52, "HSE06": 5.0, "DD-PBE0": 6.15, "HISS": 5.99, "HSE06, relaxed": 5.03}, {"member": "cell 4, site 134", "r²SCAN": 4.38, "HSE06": 4.91, "DD-PBE0": 6.07, "HISS": 6.01, "HSE06, relaxed": 4.93}, {"member": "cell 5, site 73", "note": "Its defect led to a lower form of the cell.", "r²SCAN": 4.78, "HSE06": 5.24, "DD-PBE0": 6.33, "HISS": 6.1, "HSE06, relaxed": 5.29}, {"member": "cell 6, site 168", "r²SCAN": 4.97, "HSE06": 5.5, "DD-PBE0": 6.65, "HISS": 6.56, "HSE06, relaxed": 5.53}, {"member": "cell 7, site 92", "r²SCAN": 4.48, "HSE06": 4.9, "DD-PBE0": 5.98, "HISS": 5.68, "HSE06, relaxed": 4.94}, {"member": "cell 8, site 171", "r²SCAN": 4.77, "HSE06": 5.31, "DD-PBE0": 6.48, "HISS": 6.3, "HSE06, relaxed": 5.33}], "agreement": {"margin": 0.05, "all methods": {"on_each_member's_sign": {"agree": 8, "disagree": 0}, "on_each_pair's_order": {"agree": 21, "disagree": 2, "too_close_to_tell": 5}}, "HSE06 against r²SCAN": {"on_each_member's_sign": {"agree": 8, "disagree": 0}, "on_each_pair's_order": {"agree": 22, "disagree": 0, "too_close_to_tell": 6}, "mean_difference": 0.495, "mean_absolute_difference_as_percent_of_the_mean_size": 10.7, "mean_absolute_difference_in_changes_between_members_as_percent_of_their_mean_size": 27.0}, "DD-PBE0 against r²SCAN": {"on_each_member's_sign": {"agree": 8, "disagree": 0}, "on_each_pair's_order": {"agree": 22, "disagree": 1, "too_close_to_tell": 5}, "mean_difference": 1.63, "mean_absolute_difference_as_percent_of_the_mean_size": 35.3, "mean_absolute_difference_in_changes_between_members_as_percent_of_their_mean_size": 39.3}, "HISS against r²SCAN": {"on_each_member's_sign": {"agree": 8, "disagree": 0}, "on_each_pair's_order": {"agree": 21, "disagree": 2, "too_close_to_tell": 5}, "mean_difference": 1.44, "mean_absolute_difference_as_percent_of_the_mean_size": 31.3, "mean_absolute_difference_in_changes_between_members_as_percent_of_their_mean_size": 72.2}, "HSE06, relaxed against r²SCAN": {"on_each_member's_sign": {"agree": 8, "disagree": 0}, "on_each_pair's_order": {"agree": 24, "disagree": 0, "too_close_to_tell": 4}, "mean_difference": 0.525, "mean_absolute_difference_as_percent_of_the_mean_size": 11.4, "mean_absolute_difference_in_changes_between_members_as_percent_of_their_mean_size": 25.2}}}, {"quantity": "the formation energy at charge +1, in eV", "methods_and_checks": ["Plane-wave PAW DFT in our DFT code, in periodic amorphous cells of about 72 metal atoms that a learned potential quenched and r²SCAN relaxed. r²SCAN found the structures, and the hybrids are single points there. DD-PBE0 has 1/ε∞ of exact exchange, and HISS is a double range-separated hybrid. Each site is an O that was chosen for having the largest share of its cell's highest filled level in r²SCAN. \"HSE06, relaxed\" is no single point, but has each structure converged again in HSE06. At each charge DFT relaxed starting structures about the site. Where a first round of those gave a form of the wanted sort, with an even number of electrons, a learned potential proposed more. The lowest form of that sort was taken, which needn't be the lowest in the cell. Where hops were searched, it then settled, step by step, into any lower minimum that it reaches with its charge kept, either over less than 0.2 eV or, if that minimum is no hop away, by a way no higher than its lowest hop. The film wasn't annealed about it. No atom comes or goes, and charge 0 is the perfect film. At +2 two O are bonded, as a peroxide. The first starts lay within about 3.5 Å of the chosen O, and were followed wherever they relaxed to. At +1 one hole is trapped, within 4.2 Å of the chosen O, and may lie on other atoms. A single hole counts as trapped if two atoms have at least 0.45 of its spin in r²SCAN, by Hirshfeld's moments. r²SCAN tends to spread a hole, and to distort the film too little about it. It may find none where a hybrid would, and the hybrids' single points may bind one too weakly. That, or a missed form, would make the correlation energy U too low. So a hole was also relaxed in HSE06 directly, with the metals pushed back from one O near the defect, and the spin set there. It began from r²SCAN's lowest minimum, or from the form with no hole, and r²SCAN's starts may include its result. In \"HSE06, relaxed\", levels and comparisons between sites take the lower of the two forms, unless that hole went over 4.2 Å away. Where it's over 0.1 eV the lower, those comparisons leave out the other methods' values that involve this charge, as a film's means always do. They leave out those values in every method where HSE06's hole didn't stay at the defect, and r²SCAN's lies over 0.2 eV above one that spread or went elsewhere. A formation energy has the Fermi level at the same method's conduction edge and has Kumagai and Oba's correction for a charge's images. A level (q/q′) is the Fermi level at which those charges' lowest forms tie. Unless they say otherwise, levels are counted from the same method's conduction edge in the perfect cell, with its atoms at rest, so a positive one is in the band. The valence edge is that cell's highest filled level, and a level under it means that the holes would rather be in the band. Two charges' forms may lie at different places, and what is calculated from both then includes the energy of that move. A site that has no such form, as one that traps nothing, has no value. At 30 sites of ten such defects in three compositions, r²SCAN's search was repeated with up to twice the starts and other random shakes. Of their 55 forms, 51 kept their energy within 0.05 eV. The other four differed by 0.3 to 0.5 eV (20 to 35% of r²SCAN's mean gap), two each way, so a search can miss a lower form. In cells four times as large, relaxed again in r²SCAN at the lower cutoff and with no new search, 55 formation energies moved by 0.13 eV, and 39 levels by 0.12 (root mean squares; both about 9% of that gap). Those of charged added O, of two holes and of two trapped electrons moved by up to 0.5. One lone hole spread further there. At the same structures, 16 r²SCAN levels differed in VASP by 0.04 eV, and 47 formation energies by 0.08 (root mean squares; 3 and 6% of that gap). From each method's conduction edge, 27 two-electron levels of added O, and of N, F or Cl in an O's place, lay on average 0.60 eV higher in r²SCAN than in the RPA with G₀W₀'s edge, and 0.42 higher in HSE06 (20 and 14% of G₀W₀'s gap). DD-PBE0's and HISS's differed from the RPA's by 2 and 4% of it (root mean squares). No energy or level of this defect in an amorphous film was compared with a measurement, so those and their trends with composition are unchecked. We found no sound measured energy of a peroxide of In, Ga or Zn. In crystals, the enthalpies of making Li₂O₂, SrO₂ and BaO₂ from their metals' oxides and O₂ were compared with measured ones, at 298 K and with r²SCAN's harmonic modes. HSE06's were too high by 0.29 eV for each added O (a root mean square; 49% of their size), which misses our bar of 0.2 eV, DD-PBE0's by 49%, HISS's by 41% and r²SCAN's by 27%. HSE06's changes between metals were off by 17% of the measured changes, within our bar of 50%. In crystalline β-Ga₂O₃ a spin resonance is put down to a hole that traps itself on one O, though that is disputed. r²SCAN's search found none there, which is a miss. HSE06's direct relaxation was added after that, and so doesn't count, but traps one, with its level 0.14 eV (3% of the gap) over the valence edge. HSE06's gap of amorphous InGaZnO₄ is 21% under measured ones, and DD-PBE0's and HISS's are 8 to 9% over."], "members": [{"member": "cell 1, site 157", "r²SCAN": 2.06, "HSE06": 2.57, "DD-PBE0": 3.16, "HISS": 3.09, "HSE06, relaxed": 2.56}, {"member": "cell 2, site 145", "r²SCAN": 2.34, "HSE06": 2.99, "DD-PBE0": 3.63, "HISS": 3.6, "HSE06, relaxed": 2.82}, {"member": "cell 3, site 171", "r²SCAN": 2.29, "HSE06": 2.83, "DD-PBE0": 3.47, "HISS": 3.5, "HSE06, relaxed": 2.82}, {"member": "cell 4, site 134", "r²SCAN": 2.21, "HSE06": 2.64, "DD-PBE0": 3.2, "HISS": 3.15, "HSE06, relaxed": 2.64}, {"member": "cell 5, site 73", "note": "Its defect led to a lower form of the cell.", "HSE06, relaxed": 3.33}, {"member": "cell 6, site 168", "r²SCAN": 2.23, "HSE06": 2.63, "DD-PBE0": 3.16, "HISS": 3.07, "HSE06, relaxed": 2.64}, {"member": "cell 7, site 92", "r²SCAN": 2.34, "HSE06": 2.82, "DD-PBE0": 3.41, "HISS": 3.39, "HSE06, relaxed": 2.83}, {"member": "cell 8, site 171", "r²SCAN": 2.7, "HSE06": 3.47, "DD-PBE0": 4.2, "HISS": 4.29, "HSE06, relaxed": 3.27}], "agreement": {"margin": 0.05, "all methods": {"on_each_member's_sign": {"agree": 7, "disagree": 0}, "on_each_pair's_order": {"agree": 15, "disagree": 0, "too_close_to_tell": 6}}, "r²SCAN against HSE06, relaxed": {"on_each_member's_sign": {"agree": 7, "disagree": 0}, "on_each_pair's_order": {"agree": 17, "disagree": 0, "too_close_to_tell": 4}, "mean_difference": -0.487, "mean_absolute_difference_as_percent_of_the_mean_size": 17.4, "mean_absolute_difference_in_changes_between_members_as_percent_of_their_mean_size": 26.0}, "HSE06 against HSE06, relaxed": {"on_each_member's_sign": {"agree": 7, "disagree": 0}, "on_each_pair's_order": {"agree": 17, "disagree": 0, "too_close_to_tell": 4}, "mean_difference": 0.0529, "mean_absolute_difference_as_percent_of_the_mean_size": 2.1, "mean_absolute_difference_in_changes_between_members_as_percent_of_their_mean_size": 37.2}, "DD-PBE0 against HSE06, relaxed": {"on_each_member's_sign": {"agree": 7, "disagree": 0}, "on_each_pair's_order": {"agree": 15, "disagree": 0, "too_close_to_tell": 6}, "mean_difference": 0.664, "mean_absolute_difference_as_percent_of_the_mean_size": 23.7, "mean_absolute_difference_in_changes_between_members_as_percent_of_their_mean_size": 66.9}, "HISS against HSE06, relaxed": {"on_each_member's_sign": {"agree": 7, "disagree": 0}, "on_each_pair's_order": {"agree": 16, "disagree": 0, "too_close_to_tell": 5}, "mean_difference": 0.644, "mean_absolute_difference_as_percent_of_the_mean_size": 23.0, "mean_absolute_difference_in_changes_between_members_as_percent_of_their_mean_size": 91.4}}}]}